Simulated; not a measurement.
{"formula": "ZrSnTe", "space_group": "P4/nmm", "property": "core-level binding energy in X-ray photoemission", "of": {"line": "Te 3d5/2"}, "method": {"name": "HSE06 without the valence electrons' spin–orbit coupling, with a core electron lifted to the Fermi level on one atom in a supercell of 48 atoms, and the valence electrons relaxed (ΔSCF)", "program": "dft", "known_error": "In our tests without moments, this calculation in HSE06 put 15 measured lines of elements past Ti too low by 0.4 to 2.8 eV, so only differences between one element's crystals should be set against measurements."}, "notes": ["The energies are the calculation's own, with no measured line to set their scale. In the supercell, the DFT code's search for a lower state of the electrons was off. Satellites, vibrations and surfaces are left out."], "structure": {"origin_choice": 2, "cell": {"a": 4.095, "c": 8.785}, "sites": [["Zr", "2c", 0.25, 0.25, 0.2635], ["Sn", "2a", 0.75, 0.25, 0], ["Te", "2c", 0.25, 0.25, 0.6198]], "relaxed_in": "r²SCAN", "starting_structure": "a calculated one from the Materials Project"}, "values": {"binding_energy_from_the_fermi_level_eV": 570.2, "counted_from": "the Fermi level"}, "ground_state": {"method": "r²SCAN", "program": "dft", "energy_above_hull_meV_per_atom": 0, "magnetic_order": "none"}, "notes_on_the_results": {"notes": ["The same calculation in plain r²SCAN gives 572.81 eV. Part of that difference is the core's own, and alike in all of the element's crystals.", "The energies include +0.05 eV, by which a finer search of the k-points moves their zero in the ground state's own functional."]}, "run_times": {"this_property": ["HSE06 single point (6 atoms, 216 k-points): 59 s on 16 vCPUs (AMD EPYC).", "HSE06 ΔSCF core-level binding energy from a ground state and a spin-polarised core-hole run (48 atoms, 3×3×3 k-mesh): 63 min on 32 vCPUs (Intel Xeon).", "r²SCAN single point (6 atoms, 216 k-points): 9 s on 4 vCPUs (AMD EPYC).", "r²SCAN ΔSCF core-level binding energy from a ground state and a spin-polarised core-hole run (48 atoms, 3×3×3 k-mesh): 2.5 min on 16 vCPUs (AMD EPYC).", "Together these used 35 vCPU-hours."]}}